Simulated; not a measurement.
{"formula": "VW5Mo4", "space_group": "P4/mmm", "property": "relaxed structure and formation energy", "method": {"name": "r²SCAN", "program": "dft", "known_error": "On alloys and other crystals with few anions or none in our tests, it missed measured formation enthalpies by 0.05 eV per atom and volumes by 1.5% on average. Its competing phases and elements may have used any of our builds. Put on one zero, their energies agreed within 0.13 meV per atom in nine of ten, but about one magnetic run in fifty ended in another state."}, "notes": ["A learned potential took the relaxation's first steps, and DFT finished it. No distortion of lower symmetry was looked for, except any that an order of spins or orbitals brings, so the crystal may be unstable against one.", "The values with spin–orbit coupling rest on a further run, with no atom moved. All the others leave it out.", "The hull is built from a list of measured and predicted phases of these elements, in the same method. Most of those were relaxed by a learned potential and then loosely by DFT, which in a few left the potential's cell as it was.", "In our tests the cohesive energies of 22 transition metals missed by 0.4 eV per atom on average, and a compound carries its elements' errors in proportion.", "The states at the Fermi level are averaged over about 0.1 eV.", "A label such as W1 counts that element's sites, in the structure's order.", "The formation energy is relative to bcc V, bcc W and bcc Mo.", "Our list of phases has no other structure of this formula, so none was compared."], "values": {"formation_energy_eV_per_atom": -0.039, "energy_above_hull_meV_per_atom": 14, "cohesive_energy_eV_per_atom": 6.74, "band_gap_eV": 0.0, "states_at_fermi_level_per_eV_per_atom": 0.45, "unenhanced_sommerfeld_coefficient_mJ_per_K2_per_mol_of_atoms": 1.06, "density_g_per_cm3": 14.5, "volume_Å3_per_atom": 15.51, "magnetic_order": "none", "formation_energy_with_spin_orbit_eV_per_atom": -0.03, "band_gap_with_spin_orbit_eV": 0.0, "states_at_fermi_level_with_spin_orbit_per_eV_per_atom": 0.44, "dimensions_of_bonding": 3, "is_polar": false, "nearest_neighbours_Å": {"V–W": 2.69, "W–Mo": 2.72}, "neighbours": {"V": "8 W at 2.69 Å, 2 Mo at 3.09 Å and 4 V at 3.14 Å", "W1": "8 Mo at 2.73 Å and 6 W (4 at 3.14 and 2 at 3.17 Å)", "W2": "4 V at 2.69 Å, 4 Mo at 2.72 Å and 6 W (1 at 3.04, 4 at 3.14 and 1 at 3.16 Å)", "W3": "8 Mo at 2.73 Å and 6 W (4 at 3.14, 1 at 3.16 and 1 at 3.17 Å)", "Mo1": "8 W (4 at 2.72 and 4 at 2.73 Å), 1 V at 3.09 Å and 5 Mo (4 at 3.14 and 1 at 3.17 Å)", "Mo2": "8 W at 2.73 Å and 6 Mo (4 at 3.14 and 2 at 3.17 Å)"}, "lowest_mixture_of_other_formulas": [{"formula": "VW5Mo6", "space_group": "Immm", "share_of_atoms": 0.745, "formation_energy_eV_per_atom": -0.048, "structure_is_from": "Alexandria"}, {"formula": "VW7", "space_group": "P4/mmm", "share_of_atoms": 0.193, "formation_energy_eV_per_atom": -0.056, "structure_is_from": "OQMD"}, {"formula": "V2W3Mo4", "space_group": "P-3m1", "share_of_atoms": 0.062, "formation_energy_eV_per_atom": -0.103, "structure_is_by_analogy": true}], "energy_above_that_mixture_meV_per_atom": 14}, "structure": {"cell": {"a": 3.145, "c": 15.682}, "sites": [["V", "1a", 0, 0, 0], ["W", "1d", 0.5, 0.5, 0.5], ["W", "2h", 0.5, 0.5, 0.0968], ["W", "2h", 0.5, 0.5, 0.298], ["Mo", "2g", 0, 0, 0.1969], ["Mo", "2g", 0, 0, 0.3989]], "relaxed_in": "r²SCAN", "before_relaxation": {"source": "a calculated one from the Alexandria database", "space_group": "P4/mmm", "cell": {"a": 3.16, "c": 15.811}, "sites": [["V", "1a", 0, 0, 0], ["W", "1d", 0.5, 0.5, 0.5], ["W", "2h", 0.5, 0.5, 0.0967], ["W", "2h", 0.5, 0.5, 0.298], ["Mo", "2g", 0, 0, 0.1968], ["Mo", "2g", 0, 0, 0.3988]]}}, "notes_on_the_results": {"notes": ["The relaxed crystal is itself among the listed phases, one from Alexandria.", "No lower state came from starting with parallel or opposed spins."]}, "run_times": {"relaxation_and_ground_state": ["The learned potential PET-OMat, first guess at the structure, which DFT may not use (10 atoms): 13 s on 4 vCPUs (AMD EPYC).", "r²SCAN single point, 6 runs (10 atoms): from 7 s (50 k-points, spin-polarised) to 19 s (256 k-points, spin-polarised, light settings) on 4 vCPUs (AMD EPYC), summing to 87 s.", "r²SCAN single point, 4 runs (20 atoms, 128 k-points, spin-polarised, light settings): 11 to 15 s each on 16 vCPUs (AMD EPYC), summing to 53 s.", "r²SCAN relaxation, 2 runs (10 atoms, 4 steps): 7 s (288 k-points) and 12 s (576 k-points) on 16 vCPUs (AMD EPYC).", "r²SCAN single point with band energies (10 atoms, 324 k-points, bands at 162 k-points): 8 s on 16 vCPUs (AMD EPYC).", "r²SCAN single point with density of states (10 atoms, 162 k-points, 1,296-point k-mesh for the density of states): 18 s on 4 vCPUs (AMD EPYC).", "r²SCAN+SOC single point with density of states (10 atoms, 162 k-points, 1,296-point k-mesh for the density of states): 24 s on 16 vCPUs (AMD EPYC).", "Together these used 36 vCPU-minutes."]}}